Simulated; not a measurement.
{"material": "amorphous ZrO₂ on GaAs", "family": "amorphous insulators on silicon, germanium and other cubic channels", "design": {"channel": "GaAs", "host": "Zr", "guest": null, "share": 0.5, "nitrogen": 0}, "what": "one periodic stack of amorphous ZrO₂ and GaAs(001), with two interfaces", "formula": "Ga48Zr42As40O96", "method": "A stack is periodic, with two abrupt interfaces on GaAs(001), and has no native oxide, interlayer, hydrogen or fixed charge. Both of the channel's faces end in Ga. The insulator has just enough extra anions to take the electrons of the faces' cut bonds. The insulator was melted and quenched between the faces by the learned potential PET-MAD, with every mass set to 25 u, under restraints that keep the channel whole, its back bonds free of anions, the anions apart and the film unpolarised. Then r²SCAN relaxed it for up to about eight steps at one k-point, with the channel's inner planes held, and lined up the two sides by the potentials at their atoms. The insulator's edges are medians over 6 cells of the glass alone, which PET-MAD quenched and r²SCAN relaxed. They are from PBE0 with 1/ε∞ of exact exchange, in one snapshot of PET-MAD's zero-point and 300 K vibrations. The channel's edges are HSE06's at r²SCAN's lattice, with the valence edge raised as spin–orbit coupling raises r²SCAN's. The code is our DFT code, but for the channel's lattice and spin–orbit shift and the glass's ε∞, which are VASP's.", "check_against_measurements": {"summary": "This method failed its check, against internal photoemission from one group on 12 channels and photoemission from seven groups on silicon. Between channels, a change in the insulator's conduction edge over the channel's valence edge was 0.68 eV off (root mean square), where 0.5 was allowed and predicting no change gives 0.70. A change of insulator was 0.69 eV off for electrons, against 0.64, and 0.87 for holes, against 0.92. Without silica, both were about twice as far off as predicting no change. Against internal photoemission, the conduction edges of insulators other than silica lay 0.5 eV too low on silicon, on average, and 0.5 eV too high on germanium. Barriers for holes were 0.7 eV too high on average, and Al₂O₃'s and HfO₂'s on silicon 0.9 to 2.3 eV too high. Nine of the alloy channels weren't compared, SiGe among them. The channel's gap, which the barrier for electrons subtracts, is unchecked, as are the density, the permittivity and the bonds.", "properties": {}}, "caveats": ["The potential feels no long-range field, and it sets where the ions near the interface end up, and so the interface's dipole. Melting eight pairs again in r²SCAN moved their mean barriers by up to 0.7 eV, and the standard errors leave that out.", "A stack has a gap if r²SCAN gives it over 0.3 eV at its one k-point. The others are averaged in, and the mean is unsound if they are the majority.", "By our own rule, a cell is partly crystallised if its cations' strongest Bragg peak is over half a perfect crystal's. Glassy ones have 0.15 to 0.4 of it, and some lie between.", "The hybrid's gaps of these glasses can miss those of real films by about 2 eV either way. Silica's is 9.9 eV against a measured 8.9 (Afanas'ev and Stesmans, 2000)."], "this_stack": {"electron_barrier_ev": 1.425, "hole_barrier_ev": 2.791, "r2scan_gap_at_one_k_point_ev": 1.795}, "mean_of_all_stacks": {"electron_barrier_ev": 1.472, "hole_barrier_ev": 2.744, "percent_with_a_gap": 100.0}, "partly_crystallised": false, "strongest_bragg_peak_of_the_cations": 0.424, "mean_atom_of_the_channel_faces": {"bonds_to_insulator_anions": 2.0, "bonds_to_insulator_cations": 0.062, "bonds_along_the_face": 0.0, "share_with_under_four_bonds": 0.0}, "largest_force_left_ev_angstrom": 0.093, "quench_ps": 13.8, "structure_from_learned_potential": {"lattice_angstrom": [[11.336, 0.0, 0.0], [0.0, 11.336, 0.0], [0.0, 0.0, 30.311]], "sites_fractional": [["Ga", 0.9877, 0.9935, 0.4588], ["Ga", 0.2808, 0.2867, 0.4751], ["Ga", 0.0135, 0.5262, 0.4607], ["Ga", 0.226, 0.7292, 0.4634], ["Ga", 0.5116, 0.0339, 0.4753], ["Ga", 0.7399, 0.2296, 0.4723], ["Ga", 0.4934, 0.4968, 0.466], ["Ga", 0.7816, 0.7937, 0.4694], ["As", 0.1331, 0.3785, 0.4234], ["As", 0.3763, 0.1377, 0.4259], ["As", 0.125, 0.8727, 0.4179], ["As", 0.3779, 0.6293, 0.4204], ["As", 0.6323, 0.3754, 0.4246], ["As", 0.8688, 0.131, 0.4187], ["As", 0.6211, 0.8858, 0.4268], ["As", 0.874, 0.6431, 0.4199], ["Ga", 0.0037, 0.2542, 0.3754], ["Ga", 0.2544, 0.0053, 0.3757], ["Ga", 0.001, 0.7518, 0.3711], ["Ga", 0.2529, 0.5004, 0.374], ["Ga", 0.5037, 0.254, 0.3757], ["Ga", 0.7448, 0.0001, 0.3746], ["Ga", 0.5054, 0.7569, 0.3756], ["Ga", 0.7525, 0.5037, 0.3757], ["As", 0.125, 0.125, 0.3273], ["As", 0.375, 0.375, 0.3273], ["As", 0.125, 0.625, 0.3273], ["As", 0.375, 0.875, 0.3273], ["As", 0.625, 0.125, 0.3273], ["As", 0.875, 0.375, 0.3273], ["As", 0.625, 0.625, 0.3273], ["As", 0.875, 0.875, 0.3273], ["Ga", 0.0, 0.0, 0.2805], ["Ga", 0.25, 0.25, 0.2805], ["Ga", 0.0, 0.5, 0.2805], ["Ga", 0.25, 0.75, 0.2805], ["Ga", 0.5, 0.0, 0.2805], ["Ga", 0.75, 0.25, 0.2805], ["Ga", 0.5, 0.5, 0.2805], ["Ga", 0.75, 0.75, 0.2805], ["As", 0.125, 0.375, 0.2338], ["As", 0.375, 0.125, 0.2338], ["As", 0.125, 0.875, 0.2338], ["As", 0.375, 0.625, 0.2338], ["As", 0.625, 0.375, 0.2338], ["As", 0.875, 0.125, 0.2338], ["As", 0.625, 0.875, 0.2338], ["As", 0.875, 0.625, 0.2338], ["Ga", 0.0, 0.25, 0.187], ["Ga", 0.25, 0.0, 0.187], ["Ga", 0.0, 0.75, 0.187], ["Ga", 0.25, 0.5, 0.187], ["Ga", 0.5, 0.25, 0.187], ["Ga", 0.75, 0.0, 0.187], ["Ga", 0.5, 0.75, 0.187], ["Ga", 0.75, 0.5, 0.187], ["As", 0.125, 0.125, 0.1403], ["As", 0.375, 0.375, 0.1403], ["As", 0.125, 0.625, 0.1403], ["As", 0.375, 0.875, 0.1403], ["As", 0.625, 0.125, 0.1403], ["As", 0.875, 0.375, 0.1403], ["As", 0.625, 0.625, 0.1403], ["As", 0.875, 0.875, 0.1403], ["Ga", 0.9966, 0.9995, 0.09], ["Ga", 0.2557, 0.2455, 0.0935], ["Ga", 0.9983, 0.498, 0.0933], ["Ga", 0.2495, 0.7552, 0.0942], ["Ga", 0.5027, 0.9968, 0.0916], ["Ga", 0.755, 0.246, 0.0898], ["Ga", 0.4986, 0.4971, 0.094], ["Ga", 0.7548, 0.7507, 0.093], ["As", 0.131, 0.3736, 0.049], ["As", 0.3727, 0.1155, 0.044], ["As", 0.1256, 0.8721, 0.0456], ["As", 0.3817, 0.6347, 0.0483], ["As", 0.618, 0.3697, 0.0464], ["As", 0.8786, 0.1214, 0.0352], ["As", 0.642, 0.8808, 0.043], ["As", 0.8747, 0.624, 0.0461], ["Ga", 0.0323, 0.2407, 0.9965], ["Ga", 0.2279, 0.0102, 0.9955], ["Ga", 0.0228, 0.7245, 0.9998], ["Ga", 0.2438, 0.5201, 0.0067], ["Ga", 0.5213, 0.2175, 0.0004], ["Ga", 0.7418, 0.0009, 0.9818], ["Ga", 0.5265, 0.7411, 0.0027], ["Ga", 0.7257, 0.516, 0.0038], ["O", 0.4909, 0.2451, 0.8622], ["Zr", 0.4635, 0.2956, 0.7969], ["O", 0.1427, 0.9254, 0.6766], ["O", 0.9199, 0.446, 0.4973], ["O", 0.7698, 0.5253, 0.576], ["O", 0.8905, 0.4016, 0.7338], ["Zr", 0.3118, 0.3704, 0.6852], ["Zr", 0.3906, 0.7604, 0.6604], ["O", 0.0013, 0.1284, 0.6597], ["O", 0.7429, 0.2422, 0.8969], ["O", 0.8032, 0.2074, 0.6907], ["O", 0.9342, 0.321, 0.856], ["O", 0.3465, 0.3231, 0.6115], ["O", 0.7627, 0.7496, 0.5274], ["Zr", 0.1155, 0.4761, 0.923], ["O", 0.8015, 0.4239, 0.965], ["Zr", 0.3851, 0.1509, 0.584], ["O", 0.2428, 0.6824, 0.7937], ["O", 0.2787, 0.9216, 0.9502], ["O", 0.9172, 0.9937, 0.7222], ["O", 0.244, 0.0706, 0.88], ["Zr", 0.5472, 0.6535, 0.9107], ["Zr", 0.4324, 0.0673, 0.7217], ["O", 0.4992, 0.8973, 0.7588], ["O", 0.452, 0.5152, 0.8914], ["O", 0.1672, 0.5671, 0.869], ["O", 0.4183, 0.384, 0.7405], ["O", 0.0476, 0.5064, 0.7908], ["O", 0.7935, 0.5791, 0.6735], ["O", 0.6811, 0.0757, 0.8455], ["O", 0.4963, 0.7539, 0.6035], ["O", 0.4765, 0.5983, 0.7906], ["O", 0.9685, 0.8205, 0.9573], ["O", 0.5715, 0.1826, 0.7473], ["Zr", 0.338, 0.8288, 0.7673], ["O", 0.5203, 0.9739, 0.8883], ["Zr", 0.7131, 0.4452, 0.6367], ["O", 0.1395, 0.3495, 0.6501], ["O", 0.6861, 0.2828, 0.6121], ["O", 0.3088, 0.9043, 0.8271], ["Zr", 0.633, 0.6648, 0.5653], ["O", 0.8883, 0.9053, 0.4952], ["Zr", 0.8243, 0.0383, 0.6637], ["O", 0.0119, 0.6277, 0.6967], ["Zr", 0.1467, 0.6104, 0.741], ["O", 0.6258, 0.3981, 0.7909], ["O", 0.986, 0.721, 0.7778], ["O", 0.7618, 0.7559, 0.6082], ["Zr", 0.0877, 0.0517, 0.717], ["O", 0.6834, 0.6245, 0.7521], ["O", 0.8464, 0.771, 0.8672], ["O", 0.0709, 0.7974, 0.8651], ["O", 0.3989, 0.5242, 0.6748], ["O", 0.4859, 0.79, 0.9466], ["Zr", 0.717, 0.2836, 0.7423], ["O", 0.0143, 0.975, 0.5652], ["O", 0.5306, 0.7731, 0.5216], ["Zr", 0.8213, 0.4128, 0.9028], ["Zr", 0.6569, 0.5691, 0.8188], ["Zr", 0.9144, 0.8864, 0.776], ["O", 0.0224, 0.7438, 0.5917], ["O", 0.8437, 0.2231, 0.7877], ["Zr", 0.6496, 0.8194, 0.7289], ["O", 0.2842, 0.5213, 0.5706], ["O", 0.3612, 0.1531, 0.7845], ["Zr", 0.1716, 0.374, 0.5866], ["Zr", 0.113, 0.1828, 0.8999], ["O", 0.9545, 0.5407, 0.8981], ["Zr", 0.9988, 0.6459, 0.8443], ["Zr", 0.1181, 0.901, 0.6153], ["Zr", 0.888, 0.4014, 0.557], ["O", 0.8329, 0.5666, 0.8111], ["O", 0.2464, 0.2445, 0.5367], ["O", 0.3791, 0.406, 0.4947], ["Zr", 0.6594, 0.1615, 0.5688], ["O", 0.6402, 0.1135, 0.4983], ["Zr", 0.3641, 0.894, 0.8961], ["O", 0.7849, 0.265, 0.5299], ["Zr", 0.52, 0.5319, 0.7258], ["Zr", 0.2238, 0.0622, 0.8122], ["Zr", 0.8449, 0.1516, 0.8511], ["Zr", 0.0034, 0.3275, 0.7913], ["Zr", 0.4069, 0.8434, 0.5535], ["O", 0.2309, 0.0393, 0.5883], ["O", 0.5285, 0.7076, 0.6993], ["O", 0.526, 0.0804, 0.6053], ["O", 0.0553, 0.5044, 0.572], ["Zr", 0.38, 0.3569, 0.9013], ["O", 0.2724, 0.7282, 0.7128], ["O", 0.2864, 0.4538, 0.9535], ["O", 0.3484, 0.1858, 0.6871], ["O", 0.685, 0.5154, 0.8833], ["O", 0.551, 0.5386, 0.5216], ["O", 0.4141, 0.9234, 0.6761], ["O", 0.3514, 0.4044, 0.83], ["Zr", 0.857, 0.8751, 0.5677], ["O", 0.6408, 0.4122, 0.6998], ["O", 0.7743, 0.0252, 0.5912], ["O", 0.8902, 0.3848, 0.6304], ["O", 0.0204, 0.3219, 0.942], ["O", 0.9256, 0.8962, 0.6381], ["O", 0.4693, 0.2532, 0.944], ["O", 0.4223, 0.0105, 0.5277], ["O", 0.1152, 0.5985, 0.9768], ["O", 0.5014, 0.261, 0.5511], ["O", 0.834, 0.7739, 0.7151], ["O", 0.7312, 0.8596, 0.7875], ["Zr", 0.8647, 0.5906, 0.7432], ["O", 0.1148, 0.6287, 0.4928], ["O", 0.9678, 0.0817, 0.8975], ["Zr", 0.1578, 0.6504, 0.5596], ["O", 0.7635, 0.9515, 0.9218], ["O", 0.2667, 0.772, 0.5207], ["Zr", 0.973, 0.2993, 0.6791], ["O", 0.0286, 0.2695, 0.5672], ["O", 0.6153, 0.7288, 0.8557], ["O", 0.1967, 0.4567, 0.7236], ["O", 0.8772, 0.973, 0.8343], ["O", 0.0683, 0.2304, 0.7364], ["O", 0.2564, 0.778, 0.6055], ["Zr", 0.5897, 0.1391, 0.9017], ["Zr", 0.8931, 0.7149, 0.6533], ["Zr", 0.705, 0.8921, 0.8557], ["O", 0.2063, 0.3331, 0.8919], ["O", 0.6197, 0.6181, 0.9745], ["O", 0.1032, 0.1951, 0.8259], ["O", 0.0941, 0.0948, 0.4847], ["O", 0.2734, 0.9868, 0.7451], ["O", 0.6235, 0.111, 0.9703], ["Zr", 0.3326, 0.5849, 0.8383], ["O", 0.3855, 0.7211, 0.8769], ["O", 0.1403, 0.133, 0.9687], ["Zr", 0.4499, 0.4311, 0.5632], ["Zr", 0.1033, 0.1201, 0.5465], ["Zr", 0.953, 0.8896, 0.8994], ["O", 0.6852, 0.9588, 0.6905], ["O", 0.5612, 0.5137, 0.6055], ["O", 0.0756, 0.981, 0.7806]]}, "structure_after_r2scan": {"lattice_angstrom": [[11.336, 0.0, 0.0], [0.0, 11.336, 0.0], [0.0, 0.0, 30.311]], "sites_fractional": [["Ga", 0.984, 0.9909, 0.4601], ["Ga", 0.2788, 0.2773, 0.4776], ["Ga", 0.0121, 0.5238, 0.462], ["Ga", 0.2275, 0.7327, 0.4671], ["Ga", 0.5076, 0.0232, 0.4687], ["Ga", 0.7288, 0.2256, 0.4736], ["Ga", 0.4911, 0.4941, 0.4668], ["Ga", 0.78, 0.7861, 0.4706], ["As", 0.1332, 0.3762, 0.4252], ["As", 0.3738, 0.1384, 0.4236], ["As", 0.125, 0.8724, 0.4196], ["As", 0.3749, 0.6293, 0.4223], ["As", 0.6306, 0.3752, 0.4249], ["As", 0.8648, 0.1302, 0.4203], ["As", 0.6246, 0.8796, 0.4252], ["As", 0.8743, 0.6403, 0.4202], ["Ga", 0.0026, 0.2532, 0.3765], ["Ga", 0.2529, 0.0048, 0.3758], ["Ga", 0.0016, 0.7519, 0.3719], ["Ga", 0.2519, 0.4994, 0.3751], ["Ga", 0.5025, 0.2552, 0.3753], ["Ga", 0.7458, 0.9991, 0.3744], ["Ga", 0.5033, 0.7537, 0.3756], ["Ga", 0.7522, 0.5025, 0.3757], ["As", 0.125, 0.125, 0.3273], ["As", 0.375, 0.375, 0.3273], ["As", 0.125, 0.625, 0.3273], ["As", 0.375, 0.875, 0.3273], ["As", 0.625, 0.125, 0.3273], ["As", 0.875, 0.375, 0.3273], ["As", 0.625, 0.625, 0.3273], ["As", 0.875, 0.875, 0.3273], ["Ga", 0.0, 0.0, 0.2805], ["Ga", 0.25, 0.25, 0.2805], ["Ga", 0.0, 0.5, 0.2805], ["Ga", 0.25, 0.75, 0.2805], ["Ga", 0.5, 0.0, 0.2805], ["Ga", 0.75, 0.25, 0.2805], ["Ga", 0.5, 0.5, 0.2805], ["Ga", 0.75, 0.75, 0.2805], ["As", 0.125, 0.375, 0.2338], ["As", 0.375, 0.125, 0.2338], ["As", 0.125, 0.875, 0.2338], ["As", 0.375, 0.625, 0.2338], ["As", 0.625, 0.375, 0.2338], ["As", 0.875, 0.125, 0.2338], ["As", 0.625, 0.875, 0.2338], ["As", 0.875, 0.625, 0.2338], ["Ga", 0.0, 0.25, 0.187], ["Ga", 0.25, 0.0, 0.187], ["Ga", 0.0, 0.75, 0.187], ["Ga", 0.25, 0.5, 0.187], ["Ga", 0.5, 0.25, 0.187], ["Ga", 0.75, 0.0, 0.187], ["Ga", 0.5, 0.75, 0.187], ["Ga", 0.75, 0.5, 0.187], ["As", 0.125, 0.125, 0.1403], ["As", 0.375, 0.375, 0.1403], ["As", 0.125, 0.625, 0.1403], ["As", 0.375, 0.875, 0.1403], ["As", 0.625, 0.125, 0.1403], ["As", 0.875, 0.375, 0.1403], ["As", 0.625, 0.625, 0.1403], ["As", 0.875, 0.875, 0.1403], ["Ga", 0.9966, 0.9986, 0.0898], ["Ga", 0.2551, 0.245, 0.0932], ["Ga", 0.9984, 0.4969, 0.0933], ["Ga", 0.2498, 0.7541, 0.0941], ["Ga", 0.5016, 0.9968, 0.0916], ["Ga", 0.7547, 0.2449, 0.0899], ["Ga", 0.4982, 0.4964, 0.0942], ["Ga", 0.755, 0.7497, 0.0931], ["As", 0.1277, 0.37, 0.0482], ["As", 0.3689, 0.112, 0.0435], ["As", 0.1237, 0.8683, 0.0453], ["As", 0.3791, 0.6305, 0.0482], ["As", 0.6144, 0.3649, 0.047], ["As", 0.8753, 0.1177, 0.0351], ["As", 0.6395, 0.8779, 0.0434], ["As", 0.8728, 0.6209, 0.0462], ["Ga", 0.0277, 0.2361, 0.9957], ["Ga", 0.2242, 0.0051, 0.9943], ["Ga", 0.0201, 0.7199, 0.9994], ["Ga", 0.2408, 0.5158, 0.0065], ["Ga", 0.5191, 0.2123, 0.0004], ["Ga", 0.7378, 0.9937, 0.9817], ["Ga", 0.5238, 0.737, 0.0036], ["Ga", 0.7224, 0.511, 0.0051], ["O", 0.4804, 0.2336, 0.8619], ["Zr", 0.4545, 0.2902, 0.798], ["O", 0.1242, 0.9182, 0.6782], ["O", 0.9164, 0.4413, 0.4977], ["O", 0.7589, 0.513, 0.5779], ["O", 0.8818, 0.3939, 0.7341], ["Zr", 0.3042, 0.3773, 0.6844], ["Zr", 0.3746, 0.7412, 0.6601], ["O", 0.9882, 0.1199, 0.6603], ["O", 0.7378, 0.2314, 0.8979], ["O", 0.7939, 0.1992, 0.6924], ["O", 0.9289, 0.31, 0.8563], ["O", 0.3323, 0.3402, 0.6158], ["O", 0.7628, 0.738, 0.5282], ["Zr", 0.1097, 0.4684, 0.9235], ["O", 0.7986, 0.4151, 0.9675], ["Zr", 0.369, 0.1501, 0.6047], ["O", 0.248, 0.6746, 0.7902], ["O", 0.2752, 0.9172, 0.9487], ["O", 0.8996, 0.9877, 0.7237], ["O", 0.2381, 0.0579, 0.8777], ["Zr", 0.54, 0.6461, 0.9127], ["Zr", 0.4284, 0.0613, 0.7241], ["O", 0.4934, 0.9157, 0.7598], ["O", 0.446, 0.5083, 0.8921], ["O", 0.1609, 0.5599, 0.8694], ["O", 0.4093, 0.3761, 0.7393], ["O", 0.0444, 0.4956, 0.7926], ["O", 0.7768, 0.5713, 0.6728], ["O", 0.6741, 0.0672, 0.8462], ["O", 0.4885, 0.7387, 0.6085], ["O", 0.4752, 0.5777, 0.7956], ["O", 0.9643, 0.8166, 0.9573], ["O", 0.5624, 0.1767, 0.7483], ["Zr", 0.3345, 0.8211, 0.7586], ["O", 0.5141, 0.9642, 0.8881], ["Zr", 0.7002, 0.4266, 0.6372], ["O", 0.1289, 0.3382, 0.6511], ["O", 0.6691, 0.2549, 0.6172], ["O", 0.3066, 0.895, 0.8219], ["Zr", 0.6247, 0.658, 0.5676], ["O", 0.8834, 0.9016, 0.4963], ["Zr", 0.8086, 0.0328, 0.6628], ["O", 0.9946, 0.6183, 0.6966], ["Zr", 0.1307, 0.6087, 0.7418], ["O", 0.6179, 0.3873, 0.792], ["O", 0.977, 0.7103, 0.7774], ["O", 0.7514, 0.7502, 0.6086], ["Zr", 0.0698, 0.0435, 0.7178], ["O", 0.6703, 0.618, 0.7526], ["O", 0.8414, 0.7591, 0.8666], ["O", 0.0654, 0.7865, 0.8652], ["O", 0.3899, 0.5341, 0.6774], ["O", 0.481, 0.7825, 0.9476], ["Zr", 0.7091, 0.276, 0.7433], ["O", 0.006, 0.9764, 0.5669], ["O", 0.5372, 0.7782, 0.528], ["Zr", 0.8191, 0.3992, 0.9057], ["Zr", 0.6524, 0.5575, 0.8219], ["Zr", 0.9026, 0.8759, 0.7758], ["O", 0.0088, 0.7443, 0.5914], ["O", 0.8356, 0.2148, 0.7884], ["Zr", 0.6348, 0.8182, 0.7316], ["O", 0.2733, 0.5182, 0.5691], ["O", 0.3504, 0.1508, 0.7813], ["Zr", 0.1585, 0.3737, 0.5873], ["Zr", 0.1085, 0.172, 0.8987], ["O", 0.9482, 0.5307, 0.8984], ["Zr", 0.9883, 0.6364, 0.845], ["Zr", 0.1054, 0.8968, 0.6168], ["Zr", 0.8788, 0.395, 0.5565], ["O", 0.8256, 0.5552, 0.8097], ["O", 0.2406, 0.2465, 0.541], ["O", 0.3855, 0.3913, 0.4951], ["Zr", 0.639, 0.1471, 0.5682], ["O", 0.6234, 0.1125, 0.4977], ["Zr", 0.3545, 0.8892, 0.8931], ["O", 0.7659, 0.2607, 0.5325], ["Zr", 0.5123, 0.5272, 0.7302], ["Zr", 0.2166, 0.0493, 0.8096], ["Zr", 0.8382, 0.1416, 0.8511], ["Zr", 0.9963, 0.3191, 0.7922], ["Zr", 0.4108, 0.8577, 0.5559], ["O", 0.2243, 0.0391, 0.5926], ["O", 0.4848, 0.713, 0.7178], ["O", 0.4929, 0.0326, 0.5925], ["O", 0.0444, 0.5041, 0.5742], ["Zr", 0.3736, 0.3507, 0.9018], ["O", 0.2418, 0.7258, 0.7099], ["O", 0.2816, 0.4472, 0.9535], ["O", 0.3673, 0.1712, 0.6733], ["O", 0.6827, 0.502, 0.8848], ["O", 0.5418, 0.5363, 0.5232], ["O", 0.3972, 0.9033, 0.6815], ["O", 0.3425, 0.3964, 0.8312], ["Zr", 0.8505, 0.8681, 0.5674], ["O", 0.6312, 0.4055, 0.7014], ["O", 0.758, 0.0151, 0.592], ["O", 0.8769, 0.3711, 0.6305], ["O", 0.0101, 0.3148, 0.9411], ["O", 0.9116, 0.8913, 0.6391], ["O", 0.4679, 0.2492, 0.944], ["O", 0.403, 0.9787, 0.5106], ["O", 0.1117, 0.5928, 0.9765], ["O", 0.4826, 0.2489, 0.5636], ["O", 0.819, 0.7668, 0.716], ["O", 0.718, 0.8532, 0.7886], ["Zr", 0.8494, 0.5803, 0.7414], ["O", 0.112, 0.6292, 0.4938], ["O", 0.9624, 0.0718, 0.8973], ["Zr", 0.1516, 0.6501, 0.5604], ["O", 0.7568, 0.9404, 0.9219], ["O", 0.2665, 0.769, 0.5252], ["Zr", 0.9638, 0.2913, 0.6793], ["O", 0.0192, 0.2657, 0.5672], ["O", 0.6114, 0.7182, 0.8577], ["O", 0.1861, 0.4579, 0.7213], ["O", 0.8672, 0.9621, 0.8348], ["O", 0.0604, 0.2233, 0.7364], ["O", 0.2411, 0.7714, 0.6094], ["Zr", 0.5829, 0.1311, 0.902], ["Zr", 0.8786, 0.7091, 0.6535], ["Zr", 0.6954, 0.884, 0.8575], ["O", 0.1995, 0.3235, 0.8933], ["O", 0.6161, 0.6123, 0.9756], ["O", 0.0965, 0.1842, 0.8255], ["O", 0.0888, 0.0941, 0.4861], ["O", 0.2611, 0.9863, 0.743], ["O", 0.6187, 0.103, 0.9702], ["Zr", 0.3244, 0.5801, 0.839], ["O", 0.3783, 0.715, 0.8774], ["O", 0.1359, 0.1283, 0.9678], ["Zr", 0.437, 0.4237, 0.5633], ["Zr", 0.1006, 0.1182, 0.5475], ["Zr", 0.9469, 0.8802, 0.8986], ["O", 0.6695, 0.9536, 0.6908], ["O", 0.5512, 0.4975, 0.6068], ["O", 0.0637, 0.9679, 0.7807]]}, "definitions": "The barrier for holes is the channel's valence edge less the insulator's, and that for electrons is the insulator's conduction edge less the channel's. By our own rule, the glass's valence edge passes over one filled level for every 20 anions, which in oxides usually puts it 0.2 to 0.7 eV under the highest, and with nitrogen can put it further. Its conduction edge passes over up to as many empty levels that are spread over fewer than ten atoms.", "run_times": ["r²SCAN and HSE06 on the channel's crystal in our DFT code (8 atoms): 46 s on 16 vCPUs (Intel Xeon).", "melt, quench and vibrations of the glass with PET-MAD, 6 runs (99 atoms): 888 to 1,535 s each on 4 vCPUs (AMD EPYC, Intel Xeon).", "r²SCAN relaxation of the glass in our DFT code, 6 runs (99 atoms): 70 to 394 s each on 16 vCPUs (AMD EPYC, Intel Xeon).", "levels of the glass in our DFT code, once with HSE06 and twice with dielectric-dependent PBE0, 6 runs (99 atoms): 195 to 486 s each on 16 vCPUs (AMD EPYC, Intel Xeon).", "melt and quench of the insulator on the channel with PET-MAD, 10 runs (226 atoms): 522 to 1,272 s each on 16 vCPUs (AMD EPYC, Intel Xeon).", "r²SCAN relaxation of the stack in our DFT code, 10 runs (226 atoms): 233 to 389 s each on 16 vCPUs (AMD EPYC, Intel Xeon)."]}